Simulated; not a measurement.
{"formula": "LaPtAlGe2", "space_group": "I4mm", "property": "band gap", "method": {"name": "HSE06, without phonons or spin–orbit coupling", "program": "dft", "known_error": "In our tests HSE06 closed several narrow gaps, of up to 0.3 eV, and an optical one of 0.75 eV. A zero can also be false where the real crystal has a lower symmetry."}, "values": {"band_gap_eV": 0.0, "band_gap_with_spin_orbit_eV": null}, "structure": {"cell": {"a": 4.5, "c": 9.953}, "sites": [["La", "2a", 0, 0, 0], ["Pt", "2a", 0, 0, 0.3613], ["Al", "2a", 0, 0, 0.6046], ["Ge", "4b", 0, 0.5, 0.2459]], "relaxed_in": "r²SCAN", "starting_structure": "a calculated one from the Open Quantum Materials Database"}, "ground_state": {"method": "r²SCAN", "program": "dft", "energy_above_hull_meV_per_atom": 79, "band_gap_eV": 0.0, "band_gap_with_spin_orbit_eV": 0.0, "magnetic_order": "none"}, "notes_on_the_results": {"notes": ["HSE06 with spin–orbit coupling wasn't run, since so plain a metal would have no gap with it either."]}, "run_times": {"this_property": ["HSE06 single point with band energies (5 atoms, 147 k-points, bands at 8 k-points): 18 s on 16 vCPUs (Intel Xeon)."]}}